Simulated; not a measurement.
{"formula": "Ba2WO3F4", "space_group": "Cc", "property": "barrier to an ion's migration", "of": {"ion": "F", "charge": -1, "mechanism": "vacancy", "path": "the easiest"}, "method": {"name": "r²SCAN in a supercell, on paths from nudged elastic bands in the learned potential PET-MAD", "program": "The DFT code, with UPET 0.3.1 and ASE 3.30 for the paths", "known_error": "For halide vacancies in seven simple salts in our tests, plain r²SCAN missed measured barriers by about 0.15 eV on average, and made the fluorides' too low."}, "notes": ["The barrier is the least energy, above the lowest form of one isolated vacancy, at which the hops that were found join into an endless path. The energy to make the vacancy, its binding to other defects, and zero-point motion are left out.", "The supercell has 60 atoms and repeats every 9.3 Å, with the crystal's lattice held. The vacancy is made by removing F⁻, against a uniform background charge, so no polaron goes with it.", "The potential's own figures come from structures that the learned potential PET-MAD relaxed and DFT didn't. The potential was trained on r²SCAN, and has no notion of charge.", "An element's sites are numbered in the order in which the structure lists them.", "The search follows a limited number of forms and hops, and can miss a lower path.", "Fixed settings of the search for hops, unless a run says otherwise: BFGS relaxes the defect's forms to 0.015 eV/Å or for 150 steps, whichever comes first. Each hop is first relaxed halfway along, in up to 5 of the roomiest ways past the atoms in between. Only hops that may bear on a barrier, and a few more, get a band, by one of those ways. Another way gets one only if its middle lies below that band's top, so a lower way can be missed. A band starts with 5 to 9 images between its ends, and has springs of 1 eV/Å² and the improved tangent. FIRE moves it to 0.3 eV/Å or for 25 steps, and then, with its top image climbing and looser limits for the others, to 0.04 eV/Å or for 80 steps. A band that passes a resting place is split there. A top image that hasn't settled is then moved on its own, by BFGS. A hop is given up if its ends relax to other places, if over 0.12 eV/Å is left on its top image, or if an atom jumps over 2.2 Å between images. In a larger cell BFGS relaxes each form and saddle to 0.01 eV/Å or for 110 steps, with a saddle kept from moving along its unstable mode, or along its band if none is found. It counts as lost there if its fastest atom's distance to one of its 4 nearest neighbours changes by over 0.3 Å. Any band still running 120 minutes into the search is stopped, and so is any relaxation at 180 minutes.", "Fixed settings of the denser bands in PET-MAD: up to 12 hops that still have no saddle, and may decide the easiest path or the barrier that was asked for, get such bands from two starts, and keep the lower. Those have 7 to 35 images between their ends, whatever number the run has set, and springs of 5 eV/Å². FIRE moves them whole for up to 250 steps, and only then do their top images climb, by BFGS. They are given up 220 minutes into the search, and in this potential the search's other two limits on time are 180 minutes longer than usual.", "Fixed settings of DFT's correction of a hop: it takes up to 10 quasi-Newton steps, which start from the potential's force constants and move no atom over 0.2 Å. They end once the next is predicted to change the energy by under 0.02 eV, or 0.06 after the last that is allowed, and that change is added. A saddle whose first forces reach 0.15 eV/Å (rms) is also tested by a step off it, if any step is left.", "The values leave out spin–orbit coupling.", "The remaining notes are on the crystal's structure and ground state.", "In a wide-gap oxide of Ti, V, Nb, Ta, Mo or W, the gap in r²SCAN is typically 0 to 15% below the measured edge of absorption, by our tests.", "With spin–orbit coupling a gap in r²SCAN is usually too narrow, so it needn't be nearer the real one than the gap without."], "caution": "Some of these results are doubtful; see the notes after them.", "values": {"barrier_eV": 0.39, "path_crosses_the_crystal": "along c", "hops_calculated_in_DFT": [{"between": "F1 and F3", "length_Å": 3.21, "saddle_above_the_lowest_form_eV": 0.39}], "energy_above_the_lowest_form_eV": {"F1": 0.0, "F3": 0.06}, "neighbours_of_the_moving_ion": {"at_the_limiting_saddle": "2 Ba at 2.49 to 2.52 Å, 1 more Ba at 3.21 Å and 1 O at 3.22 Å", "nearest_other_atom_there": "F at 2.61 Å", "nearest_Ba_there_had_they_not_moved": "2.29 to 2.34 Å", "nearest_Ba_when_it_is_on_its_lattice_site": "4 at 2.61 to 2.76 Å"}, "by_the_learned_potential_alone": {"barrier_without_size_correction_eV": 0.41, "energies_along_the_limiting_hop_without_size_correction_eV": [0.0, 0.11, 0.29, 0.41, 0.35, 0.21, 0.11], "limiting_hop_bows_by_Å": 0.3}}, "structure": {"cell": {"a": 11.481, "b": 9.438, "c": 7.186, "beta": 126.06}, "sites": [["Ba", "4a", 0, 0.1181, 0], ["Ba", "4a", 0.2076, 0.3246, 0.6716], ["W", "4a", 0.3827, 0.031, 0.5483], ["O", "4a", 0.0583, 0.4077, 0.1783], ["O", "4a", 0.2833, 0.1835, 0.3929], ["O", "4a", 0.3674, 0.0607, 0.7919], ["F", "4a", 0.0022, 0.1507, 0.3785], ["F", "4a", 0.1886, 0.0834, 0.893], ["F", "4a", 0.32, 0.4628, 0.0567], ["F", "4a", 0.4619, 0.1664, 0.1905]], "relaxed_in": "r²SCAN", "starting_structure": "a calculated one from the Materials Project"}, "ground_state": {"method": "r²SCAN", "program": "dft", "energy_above_hull_meV_per_atom": 0, "magnetic_order": "none"}, "notes_on_the_results": {"notes": ["As the potential relaxes it in this supercell, without DFT, the vacancy is lowest at F1. It is 0.10 eV higher at F3, 0.54 eV higher at F4 and 0.67 eV higher at F2.", "The path also needs 1 other kind of hop, with a lower saddle, which this calculation left to the potential.", "The barrier isn't corrected for the strain between the defect and its periodic copies, which is often worth 0.1 eV. The potential's correction, from a cell of 300 atoms (17.9 Å), wasn't applied, since its energies shift there against each other by up to 0.10 eV, which for an anion's vacancy may come from a change of its charge in the potential, and not from strain.", "On the potential's vacancy and saddle, r²SCAN found forces of 0.13 eV/Å (rms). Relaxing them in r²SCAN moved atoms by up to 0.06 Å. That took 1 step for the vacancy and 1 step for the saddle.", "Of 14 candidate hops, the potential has a finished band for 9. With no correction for the cell's size, it has the limiting hop's top at 0.41 eV. The lowest hops that this calculation left to the potential are one from F1 to F3, of 2.68 Å, with its top at 0.11 eV; one from F4 to F2, of 2.67 Å, at 0.71 eV; one from F1 to F2, of 3.03 Å, at 0.74 eV. Those with no finished band include one from F3 to F2, of 3.79 Å, whose roughly relaxed middle lies at 1.28 eV.", "Joining hops into one network in all three directions takes 0.86 eV, by a calculation that rests partly on structures which only the potential relaxed.", "In the supercell the potential has 0.41 eV for the saddle that limits its own easiest path, and on the same structures, with no atom moved, a second potential, PET-OMat, has 0.39 eV."]}, "run_times": {"this_property": ["The learned potential PET-MAD, relaxations and nudged elastic bands for a vacancy's hops, then single points of the smaller cell in PET-OMat (59 atoms, at least 9 paths, minima and saddles relaxed again with 299 atoms): 12 min on 16 vCPUs (Intel Xeon).", "The learned potential PET-MAD, finite-difference Hessian to precondition DFT's steps, 3 runs (59 atoms): 33 to 48 s each on 4 vCPUs, summing to 1.9 min.", "r²SCAN single point, 6 runs (59 atoms, 1 k-point, charged cell): 12 to 35 s each on 4 vCPUs, summing to 2.4 min.", "Together these used 3.5 vCPU-hours."]}}